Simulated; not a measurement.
{"formula": "ZnSc2S4", "space_group": "Fd-3m", "property": "point defect", "of": {"defect": "V on Zn's site"}, "method": {"name": "r²SCAN supercell at one k-point, searched from several starting structures in PBEsol, corrected for its size, and set against HSE06's band edges", "program": "VASP 6.6.1, with our DFT code for the band edges and the permittivity, and pydefect 0.10.1 for the correction", "known_error": "Twenty-nine levels of Ti to Cu, nearly all in tetrahedral semiconductors, were 0.2 eV from measured ones on average, but both in gaps of over 3.5 eV were 0.8 too high; formation energies were 0.5 eV off for Schottky and Frenkel pairs, nearly all in halides, and a like calculation of neutral oxygen vacancies was 0.8 eV off."}, "caution": "The crystal's structure or ground state is in some doubt; see the notes after the results.", "values": {"host_band_gap_eV": 1.57, "stable_charges": [3, 2, 1, 0], "further_charges_may_be_stable": true, "transition_levels": [{"charges": "+3/+2", "above_valence_band_eV": 0.04, "below_conduction_band_eV": 1.53}, {"charges": "+2/+1", "above_valence_band_eV": 0.18, "below_conduction_band_eV": 1.39}, {"charges": "+1/0", "above_valence_band_eV": 1.47, "below_conduction_band_eV": 0.1}], "formation_energy_with_fermi_level_at_valence_band_top_eV": {"+3": -0.71, "+2": -0.67, "+1": -0.49, "0": 0.98, "-1": 3.25}, "formation_energy_with_fermi_level_in_mid_gap_eV": 0.29, "growth_for_these_energies": {"favours_the_defect": "most", "chemical_potentials_from_elements_at_0_K_eV": {"V": -1.43, "Zn": -0.76}, "in_equilibrium_with": ["solid ZnS from the Materials Project", "solid VS from the Materials Project"]}, "unpaired_electrons": {"+3": 0, "+2": 1, "+1": 2, "0": 3}, "capture_of_a_carrier": {"charge_before": 2, "captures": "electron", "zero_phonon_line_eV": 1.39, "relaxation_energy_eV": 0.39, "mean_phonon_energy_meV": 44, "huang_rhys_factor": 8.9, "classical_barrier_to_nonradiative_capture_eV": 0.65, "emission_peak_if_radiative_eV": 1.0, "emission_width_at_300_K_eV": 0.37}}, "structure": {"origin_choice": 2, "cell": {"a": 10.491}, "sites": [["Zn", "8a", 0.125, 0.125, 0.125], ["Sc", "16d", 0.5, 0.5, 0.5], ["S", "32e", 0.2545, 0.2545, 0.2545]], "relaxed_in": "r²SCAN", "starting_structure": "a calculated one from the Materials Project"}, "ground_state": {"method": "r²SCAN", "program": "our DFT code", "energy_above_hull_meV_per_atom": 3, "magnetic_order": "none"}, "notes_on_the_results": {"notes": ["Charges from +3 to −1 were calculated, in a supercell of 56 atoms whose images lie 10.5 Å apart. There, at one mean-value k-point, away from Γ, VASP relaxed 25 defect structures with PBEsol, and then, with r²SCAN, the best at each charge that the defect held. A relaxation stops, often at its first step in the second functional, once it is predicted to gain under 4 meV more in the first or 8 meV in the second, and that gain is counted. One that runs out of steps may have up to 50 meV left. The size correction (after Kumagai and Oba) uses a static permittivity of 15.4.", "Aligned by the mean electrostatic potential, HSE06's valence-band top lies 0.35 eV below r²SCAN's, and its conduction-band bottom 0.28 eV above r²SCAN's, whose gap is 0.94 eV with the supercell's settings. Unless it is said below, a deep level stays put while those edges move, so its depth changes by that edge's shift.", "At a charge of +3, it has 4 S at 2.18 Å, where Zn had 4 S at 2.35 Å. At a charge of +2, with one unpaired electron and 80% of the atoms' spin on one V, it has 4 S at 2.25 Å, where Zn had 4 S at 2.35 Å. At a charge of +1, with two unpaired electrons and 89% of the atoms' spin on one V, it has 4 S at 2.33 Å, where Zn had 4 S at 2.35 Å. At a charge of 0, with three unpaired electrons and 85% of the atoms' spin on one V, it has 4 S at 2.40 Å, where Zn had 4 S at 2.35 Å.", "These energies put the crystal 3 meV per atom above its competing phases of other formulas, which is within the functional's error, so it is taken as level with them, which narrows the chemical potentials' range or fixes them.", "At a charge of +2 the defect can capture an electron from the conduction-band bottom, which frees 1.39 eV. The atoms then move, by 1.2 amu^½ Å in mass-weighted distance, and give 0.39 eV to phonons, so the emission peaks at 1.00 eV. Of that relaxation, 0.12 eV is the correction for the cell's size, mostly for the ions' polarisation beyond it. The motion and its forces are only those within the cell. By the forces that set off that motion, the phonons' mean energy is 44 meV, and so the Huang–Rhys factor is 8.9. That makes the band 0.31 eV wide at half its height in the cold, and 0.37 eV at 300 K. The two states' parabolas cross 0.65 eV up, which is the classical barrier to capture without light. Any error in HSE06's gap passes into these energies. Stiff modes rule the phonons' mean energy, so the Huang–Rhys factor is a lower bound. This isn't the light of a transition within V's own d or f shells, which wasn't calculated. In our tests in GaN, this method's emission peaks were 0.15 to 0.9 eV too low.", "Where V has a partly filled d or f shell, its levels are less sure, since r²SCAN misplaces such a shell. At a charge of −1 a state with two unpaired electrons lay lowest in PBEsol, but had some of its charge in a band. So the one that was kept, with four unpaired electrons, may be an excited state, and that charge more stable than it seems. That near the valence-band top, and at so high a charge, (+3/+2) and (+2/+1) may not lie in the gap at all, given the error of the correction for the cell's size.", "With the Fermi level less than 0.49 eV above the valence-band top its energy is below zero, so it would form until it had pushed the Fermi level back.", "At a charge of −1, where it isn't stable, the last carriers may be the band's own, which only so small a cell holds near the defect. The level (+3/+2) lies inside r²SCAN's own valence band, and would leave the gap if it moved with that edge to HSE06's. The level (+2/+1) lies inside r²SCAN's own valence band, and would leave the gap if it moved with that edge to HSE06's. The charge +2 is stable by only 0.07 eV, which is within this method's error, so it may not be stable at all. Only the nearest neighbours are listed, so longer bonds may be left out.", "The remaining notes are on the crystal's structure and ground state.", "Learned potentials relaxed some other structures of this formula and put them higher, and DFT didn't calculate them, so one may still be lower.", "At its size, the gap in r²SCAN is typically 20 to 40% too narrow, by our tests, and can be under half the real one."]}, "run_times": {"this_property": ["Our DFT code, r²SCAN single point (14 atoms, 3×3×3 k-mesh): 7 s on 4 vCPUs (AMD EPYC).", "Our DFT code, HSE06 single point (14 atoms, 4×4×4 k-mesh): 33 s on 16 vCPUs (AMD EPYC).", "Our DFT code, r²SCAN single point with band energies (14 atoms, 4×4×4 k-mesh, bands at 4 k-points): 10 s on 4 vCPUs (AMD EPYC).", "Our DFT code, r²SCAN DFPT Γ-point phonons, permittivity and Born charges with their ground state (14 atoms, 5×5×5 k-mesh, further k-points of its own for the field's response): 49 s on 16 vCPUs (AMD EPYC).", "pydefect, finite-size charge corrections, 28 runs: 2 to 4 s each on 4 vCPUs, summing to 65 s.", "Its runs, timed or not, include those on the perfect crystal, and any on an element, but not those behind its hull of competing phases."]}}